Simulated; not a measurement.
{"material": "VGe₂ on GaN(000-1)", "family": "contacts to nitride semiconductors", "design": {"semiconductor": "GaN", "face": "(000-1)", "contact": "VGe2"}, "name": "VGe₂ on GaN(000-1)", "semiconductor": "GaN", "semiconductor_face": "(000-1)", "contact": "VGe2", "contact_structure": "CrSi₂ type", "contact_space_group": "P6_222", "spin": "none, so any magnetic order is left out", "terminating_element": null, "segregated_element": null, "method": "Periodic cells of alternating semiconductor and contact, each with two interfaces and its own orientation of the contact, which takes the strain. The learned potential PET-MAD chose each cell's endings and arrangement. Our DFT code then relaxed all but the semiconductor's middle in r²SCAN (PAW, 480 eV). A barrier joins r²SCAN's Fermi level to the bulk's HSE06 band edges through the electrostatic potential in that middle, with spin–orbit coupling in the valence edge. It is the named face's, and the interface energy is the mean of that face's and the opposite one's. The interface energy is against the bulk semiconductor and the strained contact, whose strain energy is the learned potential's, at the chemical potentials given, which are in the middle of any range that is left free, and against the pure element for any added atoms. That with no reservoir has each cell at the potentials that favour it least, of those that the two crystals allow. A relaxation has settled once its forces are under 0.12 eV/Å and the next step promises under 0.03 eV, or once they are under 0.35 eV/Å and two steps have gained under 0.03 eV.", "check_against_measurements": {"summary": "This method failed its comparison with measurements on such contacts. Against published electron barriers of 13 contacts on GaN and AlN, it was 1.16 eV off (root mean square), though studies of n-type and p-type layers differ by more than that among themselves. Within one study, the difference between two contacts was 1.00 eV off, which is worse than the 0.42 eV of predicting none. AlGaN₂, BN, most compounds and interface energies are unchecked. That comparison came before the search was made to favour stoichiometric faces, and a rerun of most of its cases was still worse than predicting none. The calculated gaps of GaN and AlN are 3.15 and 5.61 eV, against a measured 3.43 (Liu et al., MRS Proceedings) and 6.02 (Physical Review B 82, 075208, 2010). So these values are this method's, and aren't known to be a real contact's.", "properties": {}}, "notes": ["on this polar face the barrier is rough, as the potential's slope in the semiconductor's middle is followed in a straight line to the face", "every interface is clean and at 0 K; the search lets the outer 3 to 4 Å of each crystal mix, which for a reactive metal can take up most or all of the contact, as that may be only 11 Å thick", "the search is short and can miss the lowest arrangement, and the barriers have no image lowering or band bending", "the k-mesh is shifted to leave out the zone's centre, so states at a band's very edge aren't sampled; a negative barrier means that the Fermi level lies in the band, and its size is rough", "VASP supplied the band edges' small steps from the k-mesh to the true extrema, and the spin–orbit shift", "in choosing the cells, any more or less N than a stoichiometric face has was priced at whichever end of the semiconductor's range of chemical potentials favours it least", "the search could add or remove outer atoms, so the element that meets the contact needn't be the one that usually ends this face"], "electron_barrier_eV": 0.79, "hole_barrier_eV": 2.36, "hse06_band_gap_eV": 3.15, "interface_energy_J_per_m2": 1.75, "interface_energy_with_no_reservoir_J_per_m2": 1.82, "values_are": "means over the cells", "cells_without_a_result": 0, "barrier_standard_error_eV": 0.19, "barrier_standard_error_is": "from the 0.27 eV by which such a contact's cells usually scatter", "chemical_potentials_against_the_elements_eV": {"Ga": -0.65, "N": -0.65, "V": -0.19, "Ge": -0.1}, "cells": [{"contact_face": "(0001)", "contact_strains_percent": [1.9, 1.9], "area_angstrom2": 61.6, "formula": "Ga63Ge50N63V28", "electron_barrier_eV": 0.86, "hole_barrier_eV": 2.29, "interface_energy_J_per_m2": 1.7, "rough_electron_barrier_at_the_opposite_face_eV": 1.19, "k_mesh": [4, 4, 1], "largest_force_eV_per_angstrom": 0.086, "relaxation_settled": true, "thickest_mixed_layer_angstrom": 0.0, "contact_atoms": 78, "contact_atoms_over_3.6_angstrom_from_the_semiconductors": 61, "structure_from_the_learned_potential": {"lattice_angstrom": [[6.377, 5.523, 0.0], [-7.971, 2.761, 0.0], [-5.05, 0.101, 42.911]], "species": ["V", "V", "V", "Ge", "Ge", "Ge", "Ge", "Ge", "Ge", "V", "V", "Ge", "Ge", "V", "Ge", "Ge", "Ge", "Ge", "N", "Ga", "Ga", "Ga", "Ga", "Ga", "Ga", "Ga", "N", "N", "N", "N", "N", "N", "Ga", "Ga", "Ga", "Ga", "Ga", "Ga", "N", "N", "N", "Ga", "N", "N", "N", "N", "Ga", "Ga", "Ga", "Ga", "Ga", "Ga", "Ga", "N", "N", "N", "N", "N", "N", "N", "Ga", "Ga", "Ga", "Ga", "Ga", "Ga", "Ga", "N", "N", "N", "N", "N", "N", "N", "Ga", "Ga", "Ga", "Ga", "Ga", "Ga", "Ga", "N", "N", "N", "N", "N", "N", "N", "Ga", "Ga", "Ga", "Ga", "Ga", "Ga", "Ga", "N", "N", "N", "N", "N", "N", "N", "Ga", "Ga", "Ga", "Ga", "Ga", "Ga", "Ga", "N", "N", "N", "N", "N", "N", "N", "Ga", "Ga", "Ga", "Ga", "Ga", "Ga", "Ga", "N", "N", "N", "N", "N", "N", "N", "Ga", "Ga", "Ga", "Ga", "Ga", "Ga", "Ga", "N", "N", "N", "N", "N", "N", "N", "Ge", "Ge", "V", "V", "V", "V", "Ge", "Ge", "Ge", "V", "V", "Ge", "V", "Ge", "Ge", "Ge", "Ge", "Ge", "Ge", "Ge", "Ge", "V", "V", "V", "Ge", "Ge", "Ge", "Ge", "Ge", "Ge", "V", "V", "V", "Ge", "Ge", "Ge", "Ge", "Ge", "Ge", "V", "V", "V", "Ge", "Ge", "Ge", "Ge", "Ge", "Ge", "V", "V", "V", "Ge", "Ge", "Ge", "Ge", "Ge", "Ge", "V", "V", "V"], "cartesian_positions_angstrom": [[-2.326, 5.969, -15.403], [0.784, 2.27, -15.402], [2.39, 6.88, -15.396], [-0.187, 7.773, -15.43], [4.988, 5.993, -15.418], [0.267, 5.042, -15.365], [2.993, 4.074, -15.339], [-4.495, 4.133, -15.342], [-1.819, 3.197, -15.323], [-1.562, 8.272, -13.494], [1.606, 4.549, -13.369], [-5.331, 1.917, -13.151], [-3.474, 6.412, -13.124], [-3.176, 3.674, -13.272], [2.088, 1.915, -13.159], [3.613, 6.399, -13.147], [-0.524, 2.597, -13.122], [-0.972, 5.468, -13.134], [-3.181, 3.676, -10.135], [0.004, -0.004, -10.859], [-3.174, 5.547, -10.694], [-4.801, 2.747, -10.688], [1.606, 2.771, -10.708], [-1.569, 2.731, -10.674], [3.162, 5.526, -10.695], [-0.002, 5.508, -10.638], [-1.602, 0.903, -10.067], [-6.371, 3.686, -10.065], [3.194, 3.691, -10.05], [-1.586, 6.445, -10.044], [0.007, 3.668, -10.033], [1.578, 6.439, -10.024], [-6.383, 3.68, -8.108], [-1.59, 0.906, -8.105], [-1.591, 6.449, -8.091], [3.187, 3.681, -8.084], [0.004, 3.675, -8.066], [1.594, 6.439, -8.062], [-1.601, 2.753, -7.478], [-3.187, 5.515, -7.475], [-4.78, 2.766, -7.475], [-3.186, 3.679, -8.093], [-0.003, 5.518, -7.455], [3.192, 5.519, -7.459], [1.598, 2.755, -7.46], [0.002, -0.0, -7.463], [-4.782, 2.764, -5.506], [-3.186, 5.52, -5.507], [-1.596, 2.758, -5.507], [-0.002, 5.522, -5.496], [0.002, 0.001, -5.506], [1.597, 2.756, -5.501], [3.192, 5.522, -5.5], [-6.375, 3.678, -4.874], [3.19, 3.68, -4.877], [-3.188, 3.68, -4.877], [-1.597, 6.444, -4.875], [-1.592, 0.92, -4.874], [-0.001, 3.678, -4.878], [1.594, 6.443, -4.877], [-6.377, 3.682, -2.917], [3.188, 3.682, -2.917], [-3.188, 3.682, -2.917], [-1.594, 6.443, -2.917], [-1.594, 0.92, -2.917], [0.0, 3.682, -2.917], [1.594, 6.443, -2.917], [-4.783, 2.761, -2.277], [-3.188, 5.522, -2.277], [-1.594, 2.761, -2.277], [0.0, 5.522, -2.277], [0.0, 0.0, -2.277], [1.594, 2.761, -2.277], [3.188, 5.522, -2.277], [-4.783, 2.761, -0.32], [-3.188, 5.522, -0.32], [-1.594, 2.761, -0.32], [0.0, 5.522, -0.32], [0.0, 0.0, -0.32], [1.594, 2.761, -0.32], [3.188, 5.522, -0.32], [-6.377, 3.682, 0.32], [3.188, 3.682, 0.32], [-3.188, 3.682, 0.32], [-1.594, 6.443, 0.32], [-1.594, 0.92, 0.32], [0.0, 3.682, 0.32], [1.594, 6.443, 0.32], [-6.377, 3.682, 2.277], [3.188, 3.682, 2.277], [-3.188, 3.682, 2.277], [-1.594, 6.443, 2.277], [-1.594, 0.92, 2.277], [0.0, 3.682, 2.277], [1.594, 6.443, 2.277], [-4.783, 2.761, 2.917], [-3.188, 5.522, 2.917], [-1.594, 2.761, 2.917], [0.0, 5.522, 2.917], [0.0, 0.0, 2.917], [1.594, 2.761, 2.917], [3.188, 5.522, 2.917], [-4.783, 2.766, 4.86], [-3.184, 5.525, 4.861], [-1.594, 2.761, 4.863], [0.0, 5.527, 4.862], [0.0, 0.003, 4.854], [1.592, 2.763, 4.862], [3.194, 5.527, 4.86], [-6.383, 3.679, 5.516], [3.189, 3.684, 5.5], [-3.189, 3.683, 5.514], [-1.594, 6.454, 5.516], [-1.586, 0.918, 5.524], [-0.004, 3.685, 5.512], [1.598, 6.447, 5.506], [3.194, 3.688, 7.433], [1.6, 6.456, 7.44], [-1.594, 6.474, 7.455], [-6.394, 3.67, 7.455], [-0.011, 3.679, 7.452], [-3.187, 3.679, 7.456], [-1.576, 0.916, 7.468], [1.604, 2.756, 8.068], [-0.002, 5.537, 8.076], [-3.18, 5.532, 8.085], [3.188, 5.53, 8.093], [-1.601, 2.75, 8.117], [-4.797, 2.769, 8.109], [-1.591, 8.288, 8.207], [-0.009, 5.543, 9.988], [1.633, 2.747, 9.983], [-3.174, 5.541, 10.007], [3.204, 5.537, 10.02], [-4.819, 2.783, 10.044], [-1.61, 2.71, 10.07], [-7.968, 2.769, 10.209], [0.007, 3.662, 10.527], [-3.199, 3.675, 10.614], [3.211, 3.7, 10.645], [1.589, 6.471, 10.667], [-1.615, 0.904, 10.8], [-1.592, 6.399, 10.781], [-6.359, 3.736, 10.817], [0.447, 3.931, 12.362], [-3.536, 4.035, 12.495], [1.532, 6.202, 12.562], [3.03, 3.721, 12.596], [-1.425, 5.778, 12.623], [-6.095, 4.232, 12.732], [4.148, 6.133, 12.757], [-0.204, 7.46, 13.87], [-0.291, 1.086, 14.303], [-4.202, 2.426, 14.535], [-2.727, 6.878, 14.522], [-2.013, 4.181, 14.557], [0.603, 3.352, 14.693], [2.423, 5.222, 14.721], [-4.813, 5.1, 14.719], [-1.233, 6.469, 16.605], [1.852, 2.808, 16.81], [-2.785, 1.912, 16.582], [-5.688, 2.761, 16.59], [4.032, 4.713, 16.723], [-0.767, 3.777, 16.768], [-0.272, 1.02, 16.853], [1.325, 5.543, 16.898], [-3.427, 4.701, 16.768], [5.072, 5.572, 18.918], [0.288, 4.664, 18.956], [-4.519, 3.705, 18.824], [2.449, 6.577, 18.85], [-2.36, 5.638, 18.858], [0.793, 1.909, 18.944], [-0.249, 7.44, 18.922], [2.947, 3.765, 18.904], [-1.856, 2.835, 18.907], [0.03, 6.078, 21.069], [-4.748, 5.127, 21.022], [-1.563, 1.469, 21.06], [-6.894, 3.281, 21.074], [2.663, 5.147, 21.038], [-2.126, 4.226, 21.035], [-4.232, 2.385, 21.063], [-2.636, 6.974, 21.069], [0.549, 3.296, 21.076], [-1.32, 6.519, 23.233], [1.887, 2.839, 23.205], [-2.902, 1.925, 23.218], [-5.55, 2.828, 23.222], [4.002, 4.673, 23.21], [-0.783, 3.751, 23.216], [-0.251, 0.998, 23.213], [1.35, 5.6, 23.208], [-3.438, 4.676, 23.207], [5.096, 5.606, 25.378], [0.318, 4.673, 25.362], [-4.484, 3.76, 25.379], [2.386, 6.527, 25.365], [-2.406, 5.576, 25.39], [0.81, 1.905, 25.38], [-0.255, 7.458, 25.362], [2.95, 3.743, 25.357], [-1.837, 2.835, 25.375]]}, "structure_relaxed_in_r2scan": {"lattice_angstrom": [[6.377, 5.523, 0.0], [-7.971, 2.761, 0.0], [-5.086, 0.115, 43.029]], "species": ["V", "V", "V", "Ge", "Ge", "Ge", "Ge", "Ge", "Ge", "V", "V", "Ge", "Ge", "V", "Ge", "Ge", "Ge", "Ge", "N", "Ga", "Ga", "Ga", "Ga", "Ga", "Ga", "Ga", "N", "N", "N", "N", "N", "N", "Ga", "Ga", "Ga", "Ga", "Ga", "Ga", "N", "N", "N", "Ga", "N", "N", "N", "N", "Ga", "Ga", "Ga", "Ga", "Ga", "Ga", "Ga", "N", "N", "N", "N", "N", "N", "N", "Ga", "Ga", "Ga", "Ga", "Ga", "Ga", "Ga", "N", "N", "N", "N", "N", "N", "N", "Ga", "Ga", "Ga", "Ga", "Ga", "Ga", "Ga", "N", "N", "N", "N", "N", "N", "N", "Ga", "Ga", "Ga", "Ga", "Ga", "Ga", "Ga", "N", "N", "N", "N", "N", "N", "N", "Ga", "Ga", "Ga", "Ga", "Ga", "Ga", "Ga", "N", "N", "N", "N", "N", "N", "N", "Ga", "Ga", "Ga", "Ga", "Ga", "Ga", "Ga", "N", "N", "N", "N", "N", "N", "N", "Ga", "Ga", "Ga", "Ga", "Ga", "Ga", "Ga", "N", "N", "N", "N", "N", "N", "N", "Ge", "Ge", "V", "V", "V", "V", "Ge", "Ge", "Ge", "V", "V", "Ge", "V", "Ge", "Ge", "Ge", "Ge", "Ge", "Ge", "Ge", "Ge", "V", "V", "V", "Ge", "Ge", "Ge", "Ge", "Ge", "Ge", "V", "V", "V", "Ge", "Ge", "Ge", "Ge", "Ge", "Ge", "V", "V", "V", "Ge", "Ge", "Ge", "Ge", "Ge", "Ge", "V", "V", "V", "Ge", "Ge", "Ge", "Ge", "Ge", "Ge", "V", "V", "V"], "cartesian_positions_angstrom": [[-2.284, 5.963, -15.448], [0.819, 2.278, -15.43], [2.386, 6.863, -15.415], [-0.192, 7.755, -15.491], [5.0, 5.971, -15.432], [0.303, 5.066, -15.422], [3.052, 4.064, -15.381], [-4.464, 4.11, -15.432], [-1.779, 3.164, -15.362], [-1.512, 8.287, -13.517], [1.55, 4.368, -13.446], [-5.383, 2.142, -13.096], [-3.24, 6.38, -13.128], [-3.153, 3.658, -13.337], [2.18, 1.934, -13.232], [3.422, 6.384, -13.129], [-0.487, 2.489, -13.082], [-0.902, 5.2, -13.107], [-3.186, 3.682, -10.091], [0.01, 0.005, -10.906], [-3.169, 5.548, -10.707], [-4.796, 2.731, -10.677], [1.592, 2.769, -10.745], [-1.579, 2.74, -10.704], [3.176, 5.556, -10.696], [-0.026, 5.508, -10.657], [-1.591, 0.914, -10.052], [-6.369, 3.697, -10.063], [3.187, 3.7, -10.078], [-1.591, 6.46, -10.027], [0.001, 3.672, -10.022], [1.569, 6.421, -10.011], [-6.384, 3.686, -8.123], [-1.586, 0.915, -8.114], [-1.594, 6.46, -8.098], [3.183, 3.686, -8.11], [-0.002, 3.682, -8.077], [1.588, 6.436, -8.067], [-1.601, 2.758, -7.458], [-3.193, 5.524, -7.467], [-4.784, 2.766, -7.463], [-3.188, 3.683, -8.103], [-0.009, 5.523, -7.438], [3.193, 5.52, -7.455], [1.596, 2.763, -7.457], [0.004, 0.009, -7.449], [-4.784, 2.765, -5.51], [-3.191, 5.524, -5.513], [-1.598, 2.76, -5.508], [-0.004, 5.523, -5.497], [0.001, 0.004, -5.507], [1.596, 2.761, -5.509], [3.191, 5.521, -5.507], [-6.376, 3.683, -4.864], [3.188, 3.682, -4.866], [-3.19, 3.684, -4.867], [-1.599, 6.446, -4.865], [-1.595, 0.921, -4.864], [-0.001, 3.679, -4.866], [1.595, 6.445, -4.867], [-6.377, 3.682, -2.917], [3.188, 3.682, -2.917], [-3.188, 3.682, -2.917], [-1.594, 6.443, -2.917], [-1.594, 0.92, -2.917], [0.0, 3.682, -2.917], [1.594, 6.443, -2.917], [-4.783, 2.761, -2.277], [-3.188, 5.522, -2.277], [-1.594, 2.761, -2.277], [0.0, 5.522, -2.277], [0.0, 0.0, -2.277], [1.594, 2.761, -2.277], [3.188, 5.522, -2.277], [-4.783, 2.761, -0.32], [-3.188, 5.522, -0.32], [-1.594, 2.761, -0.32], [0.0, 5.522, -0.32], [0.0, 0.0, -0.32], [1.594, 2.761, -0.32], [3.188, 5.522, -0.32], [-6.377, 3.682, 0.32], [3.188, 3.682, 0.32], [-3.188, 3.682, 0.32], [-1.594, 6.443, 0.32], [-1.594, 0.92, 0.32], [0.0, 3.682, 0.32], [1.594, 6.443, 0.32], [-6.377, 3.682, 2.277], [3.188, 3.682, 2.277], [-3.188, 3.682, 2.277], [-1.594, 6.443, 2.277], [-1.594, 0.92, 2.277], [0.0, 3.682, 2.277], [1.594, 6.443, 2.277], [-4.783, 2.761, 2.917], [-3.188, 5.522, 2.917], [-1.594, 2.761, 2.917], [0.0, 5.522, 2.917], [0.0, 0.0, 2.917], [1.594, 2.761, 2.917], [3.188, 5.522, 2.917], [-4.78, 2.766, 4.868], [-3.182, 5.524, 4.87], [-1.591, 2.761, 4.872], [0.003, 5.527, 4.871], [0.002, 0.003, 4.863], [1.594, 2.763, 4.871], [3.197, 5.528, 4.869], [-6.378, 3.679, 5.505], [3.193, 3.685, 5.491], [-3.185, 3.682, 5.51], [-1.59, 6.453, 5.507], [-1.583, 0.921, 5.517], [-0.0, 3.686, 5.505], [1.6, 6.448, 5.498], [3.2, 3.69, 7.437], [1.606, 6.457, 7.446], [-1.586, 6.472, 7.46], [-6.386, 3.672, 7.458], [-0.003, 3.681, 7.461], [-3.18, 3.681, 7.466], [-1.57, 0.919, 7.479], [1.609, 2.758, 8.046], [0.007, 5.537, 8.063], [-3.173, 5.534, 8.068], [3.195, 5.532, 8.071], [-1.592, 2.756, 8.111], [-4.788, 2.771, 8.098], [-1.581, 8.288, 8.181], [0.002, 5.549, 10.0], [1.646, 2.748, 9.985], [-3.181, 5.552, 10.013], [3.196, 5.521, 10.023], [-4.807, 2.783, 10.057], [-1.594, 2.718, 10.083], [-7.957, 2.768, 10.207], [0.021, 3.668, 10.534], [-3.181, 3.684, 10.615], [3.208, 3.696, 10.626], [1.599, 6.472, 10.662], [-1.611, 0.902, 10.754], [-1.587, 6.404, 10.757], [-6.35, 3.736, 10.807], [0.509, 3.955, 12.373], [-3.554, 4.044, 12.506], [1.537, 6.203, 12.581], [3.045, 3.717, 12.658], [-1.446, 5.764, 12.62], [-6.088, 4.224, 12.759], [4.137, 6.14, 12.719], [-0.236, 7.458, 13.918], [-0.374, 1.094, 14.297], [-4.238, 2.426, 14.508], [-2.763, 6.834, 14.49], [-2.024, 4.16, 14.545], [0.574, 3.308, 14.724], [2.427, 5.19, 14.73], [-4.823, 5.09, 14.731], [-1.264, 6.45, 16.594], [1.854, 2.781, 16.812], [-2.809, 1.892, 16.552], [-5.676, 2.747, 16.605], [4.032, 4.71, 16.716], [-0.778, 3.776, 16.774], [-0.29, 1.03, 16.861], [1.314, 5.511, 16.91], [-3.427, 4.692, 16.776], [5.032, 5.577, 18.935], [0.262, 4.658, 18.973], [-4.535, 3.7, 18.838], [2.45, 6.575, 18.851], [-2.367, 5.649, 18.868], [0.783, 1.91, 18.955], [-0.278, 7.443, 18.912], [2.928, 3.778, 18.895], [-1.874, 2.819, 18.9], [-0.0, 6.079, 21.092], [-4.773, 5.126, 21.047], [-1.589, 1.47, 21.085], [-6.898, 3.285, 21.091], [2.648, 5.155, 21.061], [-2.134, 4.227, 21.054], [-4.248, 2.38, 21.083], [-2.647, 6.97, 21.097], [0.531, 3.291, 21.105], [-1.335, 6.498, 23.273], [1.867, 2.82, 23.248], [-2.919, 1.906, 23.252], [-5.569, 2.848, 23.258], [3.981, 4.696, 23.243], [-0.801, 3.778, 23.254], [-0.259, 0.992, 23.249], [1.333, 5.6, 23.253], [-3.451, 4.683, 23.247], [5.071, 5.597, 25.43], [0.286, 4.685, 25.431], [-4.502, 3.765, 25.433], [2.374, 6.539, 25.423], [-2.407, 5.571, 25.458], [0.796, 1.899, 25.441], [-0.276, 7.456, 25.416], [2.936, 3.748, 25.406], [-1.857, 2.835, 25.405]]}}, {"contact_face": "(0001)", "contact_strains_percent": [1.9, 1.9], "area_angstrom2": 61.6, "formula": "Ga63Ge45N63V25", "electron_barrier_eV": 0.72, "hole_barrier_eV": 2.44, "interface_energy_J_per_m2": 1.8, "rough_electron_barrier_at_the_opposite_face_eV": 1.2, "k_mesh": [4, 4, 1], "largest_force_eV_per_angstrom": 0.082, "relaxation_settled": true, "thickest_mixed_layer_angstrom": 0.0, "contact_atoms": 70, "contact_atoms_over_3.6_angstrom_from_the_semiconductors": 54, "structure_from_the_learned_potential": {"lattice_angstrom": [[-7.971, -2.761, 0.0], [-1.594, -8.284, 0.0], [1.736, -3.106, 40.917]], "species": ["Ge", "Ge", "Ge", "V", "Ge", "V", "V", "Ge", "Ge", "V", "V", "V", "Ge", "Ge", "Ge", "Ge", "Ge", "Ge", "N", "Ga", "Ga", "Ga", "Ga", "Ga", "Ga", "Ga", "N", "N", "N", "N", "N", "N", "Ga", "Ga", "Ga", "Ga", "Ga", "Ga", "N", "N", "N", "Ga", "N", "N", "N", "N", "Ga", "Ga", "Ga", "Ga", "Ga", "Ga", "Ga", "N", "N", "N", "N", "N", "N", "N", "Ga", "Ga", "Ga", "Ga", "Ga", "Ga", "Ga", "N", "N", "N", "N", "N", "N", "N", "Ga", "Ga", "Ga", "Ga", "Ga", "Ga", "Ga", "N", "N", "N", "N", "N", "N", "N", "Ga", "Ga", "Ga", "Ga", "Ga", "Ga", "Ga", "N", "N", "N", "N", "N", "N", "N", "Ga", "Ga", "Ga", "Ga", "Ga", "Ga", "Ga", "N", "N", "N", "N", "N", "N", "N", "Ga", "Ga", "Ga", "Ga", "Ga", "Ga", "Ga", "N", "N", "N", "N", "N", "N", "N", "Ga", "Ga", "Ga", "Ga", "Ga", "Ga", "Ga", "N", "N", "N", "N", "N", "N", "N", "Ge", "Ge", "Ge", "V", "V", "V", "V", "V", "Ge", "V", "Ge", "Ge", "Ge", "Ge", "V", "Ge", "Ge", "Ge", "Ge", "Ge", "Ge", "Ge", "V", "V", "V", "Ge", "Ge", "Ge", "Ge", "Ge", "Ge", "V", "V", "V", "Ge", "Ge", "Ge", "Ge", "Ge", "Ge", "V", "V", "V", "Ge", "Ge", "Ge", "Ge", "Ge", "Ge", "V", "V", "V"], "cartesian_positions_angstrom": [[-1.304, -1.282, -15.436], [-1.894, -4.188, -15.414], [-5.066, -7.796, -15.375], [-3.968, -2.239, -15.407], [-4.51, -4.951, -15.338], [-2.404, -6.875, -15.395], [-7.197, -5.947, -15.406], [-6.64, -3.195, -15.334], [-7.7, -8.694, -15.327], [-1.569, -2.716, -13.495], [-4.834, -6.395, -13.377], [-7.959, -10.092, -13.272], [-2.57, -8.338, -13.155], [-4.131, -3.436, -13.125], [-6.865, -4.665, -13.15], [-5.33, -9.076, -13.139], [-7.547, -7.264, -13.126], [-2.225, -5.581, -13.143], [-7.968, -10.121, -10.136], [-1.588, -2.762, -10.86], [-4.751, -2.768, -10.692], [-0.016, -0.015, -10.694], [-7.981, -8.255, -10.677], [-6.359, -5.528, -10.704], [-3.194, -5.553, -10.697], [-4.794, -8.288, -10.633], [-1.609, -4.604, -10.069], [-7.959, -4.607, -10.063], [-4.769, -4.611, -10.052], [-3.177, -1.842, -10.043], [-3.198, -7.381, -10.027], [-6.382, -7.358, -10.032], [-7.972, -4.611, -8.107], [-1.601, -4.596, -8.106], [-3.177, -1.848, -8.09], [-4.781, -4.609, -8.083], [-3.188, -7.366, -8.063], [-6.377, -7.363, -8.064], [-7.979, -8.291, -7.476], [-4.785, -2.762, -7.477], [0.008, -0.005, -7.475], [-7.97, -10.127, -8.093], [-3.187, -5.523, -7.461], [-4.784, -8.29, -7.455], [-6.378, -5.523, -7.46], [-1.59, -2.765, -7.461], [-7.974, -8.286, -5.505], [-6.377, -5.52, -5.502], [-4.782, -2.761, -5.506], [-4.783, -8.286, -5.497], [-3.186, -5.522, -5.502], [-1.591, -2.763, -5.505], [0.004, -0.003, -5.505], [-1.593, -4.604, -4.875], [-7.971, -4.602, -4.875], [-7.97, -10.126, -4.878], [-6.38, -7.364, -4.878], [-4.782, -4.601, -4.876], [-3.189, -1.845, -4.876], [-3.186, -7.366, -4.878], [-1.594, -4.602, -2.917], [-7.971, -4.602, -2.917], [-7.971, -10.125, -2.917], [-6.377, -7.363, -2.917], [-4.783, -4.602, -2.917], [-3.188, -1.841, -2.917], [-3.188, -7.363, -2.917], [-7.971, -8.284, -2.277], [-6.377, -5.522, -2.277], [-4.783, -2.761, -2.277], [-4.783, -8.284, -2.277], [-3.188, -5.522, -2.277], [-1.594, -2.761, -2.277], [0.0, 0.0, -2.277], [-7.971, -8.284, -0.32], [-6.377, -5.522, -0.32], [-4.783, -2.761, -0.32], [-4.783, -8.284, -0.32], [-3.188, -5.522, -0.32], [-1.594, -2.761, -0.32], [0.0, 0.0, -0.32], [-1.594, -4.602, 0.32], [-7.971, -4.602, 0.32], [-7.971, -10.125, 0.32], [-6.377, -7.363, 0.32], [-4.783, -4.602, 0.32], [-3.188, -1.841, 0.32], [-3.188, -7.363, 0.32], [-1.594, -4.602, 2.277], [-7.971, -4.602, 2.277], [-7.971, -10.125, 2.277], [-6.377, -7.363, 2.277], [-4.783, -4.602, 2.277], [-3.188, -1.841, 2.277], [-3.188, -7.363, 2.277], [-7.971, -8.284, 2.917], [-6.377, -5.522, 2.917], [-4.783, -2.761, 2.917], [-4.783, -8.284, 2.917], [-3.188, -5.522, 2.917], [-1.594, -2.761, 2.917], [0.0, 0.0, 2.917], [-7.973, -8.279, 4.859], [-6.379, -5.52, 4.86], [-4.779, -2.756, 4.86], [-4.782, -8.286, 4.862], [-3.188, -5.515, 4.864], [-1.595, -2.759, 4.851], [0.004, 0.0, 4.864], [-1.592, -4.589, 5.521], [-7.981, -4.61, 5.516], [-7.965, -10.118, 5.514], [-6.379, -7.362, 5.507], [-4.788, -4.595, 5.512], [-3.18, -1.847, 5.525], [-3.188, -7.361, 5.499], [-6.389, -7.361, 7.441], [-3.184, -7.367, 7.432], [-7.995, -4.623, 7.453], [-4.79, -4.583, 7.45], [-1.591, -4.567, 7.461], [-7.954, -10.113, 7.453], [-3.171, -1.858, 7.468], [-7.955, -2.78, 8.044], [-3.181, -5.512, 8.052], [-4.798, -8.291, 8.065], [-6.387, -5.518, 8.095], [-7.987, -8.265, 8.119], [-4.768, -2.748, 8.135], [-1.598, -2.757, 8.243], [-7.937, -2.81, 9.958], [-3.158, -5.529, 9.96], [-4.805, -8.301, 9.979], [-6.404, -5.494, 10.017], [-8.009, -8.245, 10.057], [-4.735, -2.715, 10.09], [-1.614, -2.746, 10.267], [-3.164, -7.408, 10.455], [-4.758, -4.594, 10.581], [-7.967, -10.101, 10.599], [-6.391, -7.343, 10.657], [-7.936, -4.58, 10.832], [-1.635, -4.647, 10.872], [-3.21, -1.764, 10.893], [-3.226, -7.521, 12.391], [-4.72, -5.092, 12.434], [-8.297, -10.074, 12.517], [-6.192, -7.195, 12.547], [-7.488, -4.364, 12.768], [-4.992, -9.296, 12.772], [-2.012, -5.308, 12.726], [-7.824, -8.603, 14.646], [-7.316, -6.015, 14.618], [-1.406, -1.162, 14.679], [-2.025, -3.723, 14.556], [-4.212, -2.306, 14.7], [-5.1, -7.632, 14.769], [-6.802, -3.091, 14.795], [-4.724, -4.923, 14.861], [-2.473, -6.672, 14.824], [-3.561, -5.78, 16.937], [-6.747, -9.468, 16.849], [-8.349, -4.922, 16.873], [-8.918, -7.631, 16.818], [-4.09, -8.641, 16.908], [-5.748, -4.008, 16.949], [-9.432, -10.419, 16.94], [-3.024, -3.066, 16.928], [-6.255, -6.735, 16.928], [-4.36, -3.525, 19.062], [-7.586, -7.212, 19.04], [-2.767, -8.138, 19.068], [-8.088, -9.946, 19.046], [-1.708, -2.596, 19.06], [-4.929, -6.286, 19.068], [-2.242, -5.352, 19.07], [-5.445, -9.046, 19.057], [-7.039, -4.445, 19.083], [-2.512, -6.731, 21.214], [-4.102, -2.137, 21.224], [-7.288, -5.829, 21.224], [-1.996, -3.976, 21.23], [-5.175, -7.678, 21.222], [-6.769, -3.061, 21.22], [-4.64, -4.897, 21.213], [-7.828, -8.58, 21.207], [-1.454, -1.219, 21.214], [-3.593, -5.808, 23.388], [-6.776, -9.486, 23.371], [-8.366, -4.867, 23.379], [-8.893, -7.696, 23.364], [-4.096, -8.596, 23.394], [-5.69, -4.008, 23.392], [-9.445, -10.427, 23.353], [-3.062, -3.061, 23.39], [-6.217, -6.738, 23.366]]}, "structure_relaxed_in_r2scan": {"lattice_angstrom": [[-7.971, -2.761, 0.0], [-1.594, -8.284, 0.0], [1.765, -3.136, 41.029]], "species": ["Ge", "Ge", "Ge", "V", "Ge", "V", "V", "Ge", "Ge", "V", "V", "V", "Ge", "Ge", "Ge", "Ge", "Ge", "Ge", "N", "Ga", "Ga", "Ga", "Ga", "Ga", "Ga", "Ga", "N", "N", "N", "N", "N", "N", "Ga", "Ga", "Ga", "Ga", "Ga", "Ga", "N", "N", "N", "Ga", "N", "N", "N", "N", "Ga", "Ga", "Ga", "Ga", "Ga", "Ga", "Ga", "N", "N", "N", "N", "N", "N", "N", "Ga", "Ga", "Ga", "Ga", "Ga", "Ga", "Ga", "N", "N", "N", "N", "N", "N", "N", "Ga", "Ga", "Ga", "Ga", "Ga", "Ga", "Ga", "N", "N", "N", "N", "N", "N", "N", "Ga", "Ga", "Ga", "Ga", "Ga", "Ga", "Ga", "N", "N", "N", "N", "N", "N", "N", "Ga", "Ga", "Ga", "Ga", "Ga", "Ga", "Ga", "N", "N", "N", "N", "N", "N", "N", "Ga", "Ga", "Ga", "Ga", "Ga", "Ga", "Ga", "N", "N", "N", "N", "N", "N", "N", "Ga", "Ga", "Ga", "Ga", "Ga", "Ga", "Ga", "N", "N", "N", "N", "N", "N", "N", "Ge", "Ge", "Ge", "V", "V", "V", "V", "V", "Ge", "V", "Ge", "Ge", "Ge", "Ge", "V", "Ge", "Ge", "Ge", "Ge", "Ge", "Ge", "Ge", "V", "V", "V", "Ge", "Ge", "Ge", "Ge", "Ge", "Ge", "V", "V", "V", "Ge", "Ge", "Ge", "Ge", "Ge", "Ge", "V", "V", "V", "Ge", "Ge", "Ge", "Ge", "Ge", "Ge", "V", "V", "V"], "cartesian_positions_angstrom": [[-1.356, -1.244, -15.468], [-1.9, -4.133, -15.437], [-5.02, -7.774, -15.418], [-3.985, -2.176, -15.438], [-4.532, -4.882, -15.357], [-2.423, -6.85, -15.438], [-7.204, -5.913, -15.45], [-6.64, -3.138, -15.397], [-7.734, -8.604, -15.374], [-1.521, -2.686, -13.502], [-4.95, -6.372, -13.43], [-7.977, -9.984, -13.321], [-2.382, -8.45, -13.135], [-4.085, -3.223, -13.13], [-6.824, -4.67, -13.202], [-5.56, -8.852, -13.102], [-7.662, -7.205, -13.079], [-2.304, -5.626, -13.173], [-7.959, -10.139, -10.089], [-1.575, -2.764, -10.9], [-4.738, -2.772, -10.703], [-0.021, -0.006, -10.68], [-7.975, -8.278, -10.706], [-6.369, -5.535, -10.728], [-3.168, -5.552, -10.726], [-4.81, -8.306, -10.658], [-1.596, -4.61, -10.058], [-7.95, -4.605, -10.054], [-4.762, -4.622, -10.07], [-3.166, -1.852, -10.027], [-3.212, -7.38, -10.033], [-6.384, -7.365, -10.015], [-7.969, -4.614, -8.118], [-1.592, -4.601, -8.12], [-3.169, -1.854, -8.098], [-4.777, -4.616, -8.107], [-3.193, -7.369, -8.08], [-6.376, -7.371, -8.074], [-7.974, -8.296, -7.458], [-4.778, -2.772, -7.464], [0.005, -0.007, -7.463], [-7.964, -10.133, -8.102], [-3.184, -5.526, -7.456], [-4.781, -8.295, -7.442], [-6.372, -5.526, -7.454], [-1.582, -2.772, -7.449], [-7.973, -8.29, -5.508], [-6.375, -5.524, -5.507], [-4.781, -2.767, -5.512], [-4.781, -8.29, -5.5], [-3.186, -5.524, -5.508], [-1.589, -2.767, -5.508], [0.003, -0.005, -5.511], [-1.592, -4.607, -4.863], [-7.968, -4.604, -4.864], [-7.968, -10.13, -4.866], [-6.378, -7.367, -4.866], [-4.78, -4.606, -4.865], [-3.186, -1.848, -4.864], [-3.185, -7.367, -4.866], [-1.594, -4.602, -2.917], [-7.971, -4.602, -2.917], [-7.971, -10.125, -2.917], [-6.377, -7.363, -2.917], [-4.783, -4.602, -2.917], [-3.188, -1.841, -2.917], [-3.188, -7.363, -2.917], [-7.971, -8.284, -2.277], [-6.377, -5.522, -2.277], [-4.783, -2.761, -2.277], [-4.783, -8.284, -2.277], [-3.188, -5.522, -2.277], [-1.594, -2.761, -2.277], [0.0, 0.0, -2.277], [-7.971, -8.284, -0.32], [-6.377, -5.522, -0.32], [-4.783, -2.761, -0.32], [-4.783, -8.284, -0.32], [-3.188, -5.522, -0.32], [-1.594, -2.761, -0.32], [0.0, 0.0, -0.32], [-1.594, -4.602, 0.32], [-7.971, -4.602, 0.32], [-7.971, -10.125, 0.32], [-6.377, -7.363, 0.32], [-4.783, -4.602, 0.32], [-3.188, -1.841, 0.32], [-3.188, -7.363, 0.32], [-1.594, -4.602, 2.277], [-7.971, -4.602, 2.277], [-7.971, -10.125, 2.277], [-6.377, -7.363, 2.277], [-4.783, -4.602, 2.277], [-3.188, -1.841, 2.277], [-3.188, -7.363, 2.277], [-7.971, -8.284, 2.917], [-6.377, -5.522, 2.917], [-4.783, -2.761, 2.917], [-4.783, -8.284, 2.917], [-3.188, -5.522, 2.917], [-1.594, -2.761, 2.917], [0.0, 0.0, 2.917], [-7.974, -8.286, 4.867], [-6.379, -5.527, 4.868], [-4.78, -2.764, 4.868], [-4.783, -8.294, 4.87], [-3.19, -5.522, 4.873], [-1.596, -2.766, 4.859], [0.004, -0.008, 4.874], [-1.593, -4.597, 5.509], [-7.98, -4.617, 5.507], [-7.965, -10.125, 5.507], [-6.378, -7.369, 5.497], [-4.789, -4.602, 5.508], [-3.182, -1.854, 5.516], [-3.189, -7.369, 5.491], [-6.389, -7.372, 7.445], [-3.187, -7.38, 7.438], [-7.994, -4.638, 7.46], [-4.79, -4.595, 7.462], [-1.593, -4.579, 7.464], [-7.954, -10.126, 7.462], [-3.174, -1.87, 7.475], [-7.958, -2.79, 8.029], [-3.181, -5.529, 8.036], [-4.798, -8.302, 8.052], [-6.384, -5.533, 8.083], [-7.986, -8.276, 8.097], [-4.769, -2.761, 8.131], [-1.6, -2.768, 8.22], [-7.952, -2.827, 9.956], [-3.152, -5.541, 9.964], [-4.814, -8.309, 9.988], [-6.399, -5.515, 10.033], [-8.018, -8.265, 10.055], [-4.746, -2.736, 10.112], [-1.617, -2.764, 10.279], [-3.176, -7.42, 10.452], [-4.75, -4.619, 10.575], [-7.985, -10.12, 10.58], [-6.401, -7.37, 10.653], [-7.939, -4.592, 10.793], [-1.638, -4.664, 10.834], [-3.216, -1.774, 10.887], [-3.202, -7.51, 12.407], [-4.734, -5.125, 12.451], [-8.372, -10.098, 12.505], [-6.251, -7.222, 12.571], [-7.464, -4.359, 12.756], [-4.966, -9.298, 12.781], [-2.002, -5.287, 12.765], [-7.824, -8.58, 14.566], [-7.305, -5.97, 14.64], [-1.458, -1.17, 14.591], [-2.058, -3.746, 14.631], [-4.218, -2.295, 14.714], [-5.068, -7.59, 14.751], [-6.805, -3.072, 14.795], [-4.7, -4.879, 14.89], [-2.473, -6.648, 14.837], [-3.562, -5.769, 16.967], [-6.752, -9.431, 16.854], [-8.345, -4.896, 16.887], [-8.902, -7.619, 16.849], [-4.076, -8.616, 16.904], [-5.732, -3.962, 16.974], [-9.42, -10.383, 16.963], [-3.02, -3.049, 16.961], [-6.232, -6.696, 16.941], [-4.37, -3.481, 19.103], [-7.583, -7.178, 19.07], [-2.784, -8.1, 19.096], [-8.057, -9.941, 19.081], [-1.679, -2.583, 19.091], [-4.899, -6.284, 19.106], [-2.223, -5.336, 19.103], [-5.425, -9.024, 19.087], [-7.039, -4.431, 19.114], [-2.506, -6.723, 21.263], [-4.1, -2.118, 21.276], [-7.287, -5.823, 21.269], [-1.972, -3.948, 21.271], [-5.153, -7.655, 21.278], [-6.756, -3.036, 21.267], [-4.632, -4.882, 21.258], [-7.826, -8.566, 21.251], [-1.437, -1.193, 21.26], [-3.583, -5.784, 23.443], [-6.782, -9.475, 23.435], [-8.362, -4.854, 23.428], [-8.872, -7.665, 23.421], [-4.072, -8.57, 23.467], [-5.671, -3.98, 23.452], [-9.429, -10.412, 23.428], [-3.042, -3.053, 23.45], [-6.206, -6.702, 23.432]]}}], "notes_on_the_results": {"notes": ["the search could add or remove atoms at the chemical potentials given, as if from a reservoir, and the interface energy includes what that gained; had the two crystals been their only source, with pure elements left over, the same cells would give 1.82 J/m², or less if those elements reacted in turn"]}, "run_times": ["structure search with the learned potential PET-MAD, 2 runs (196 to 204 atoms): 587 to 1,184 s each on 16 vCPUs (AMD EPYC, Intel Xeon).", "r²SCAN relaxation in our DFT code, 2 runs (196 to 204 atoms): 283 to 329 s each on 16 vCPUs (AMD EPYC).", "r²SCAN single point in our DFT code (204 atoms): 791 s on 60 vCPUs (AMD EPYC).", "r²SCAN single point in our DFT code (196 atoms): 186 s on 60 vCPUs (AMD EPYC)."]}